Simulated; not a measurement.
{"formula": "Zn4O(AsO4)2", "space_group": "P2_1/c", "property": "point defect", "of": {"defect": "Li on Zn's site", "site": ["Zn", "4e", 0.0162, 0.1927, 0.0059]}, "method": {"name": "r²SCAN supercell at one k-point, searched from several starting structures in PBEsol, corrected for its size, and set against HSE06's band edges", "program": "VASP 6.6.1, with our DFT code for the band edges and the permittivity, and pydefect 0.10.1 for the correction", "known_error": "Twenty-four acceptors' levels were 0.26 eV from measured ones on average, and mostly too deep; formation energies were 0.5 eV off for Schottky and Frenkel pairs, nearly all in halides, and a like calculation of neutral oxygen vacancies was 0.8 eV off."}, "notes": ["The remaining notes are on the crystal's structure and ground state.", "The gap of an oxide of Zn, Cd, In or tetravalent Sn in r²SCAN is often half the real one."], "caution": "Some of these results are doubtful; see the notes after them.", "structure": {"cell": {"a": 9.798, "b": 8.184, "c": 10.41, "beta": 120.9}, "sites": [["Zn", "4e", 0.0162, 0.1927, 0.0059], ["Zn", "4e", 0.295, 0.7428, 0.9578], ["Zn", "4e", 0.3457, 0.1816, 0.5226], ["Zn", "4e", 0.3986, 0.0207, 0.8453], ["As", "4e", 0.0013, 0.5166, 0.2146], ["As", "4e", 0.3431, 0.5048, 0.7348], ["O", "4e", 0.022, 0.0001, 0.1363], ["O", "4e", 0.055, 0.6572, 0.8867], ["O", "4e", 0.1053, 0.1709, 0.4043], ["O", "4e", 0.1931, 0.5725, 0.2838], ["O", "4e", 0.2604, 0.6631, 0.6154], ["O", "4e", 0.278, 0.1799, 0.1547], ["O", "4e", 0.3246, 0.5244, 0.8869], ["O", "4e", 0.4545, 0.0147, 0.6927], ["O", "4e", 0.4947, 0.1742, 0.0087]], "relaxed_in": "r²SCAN", "starting_structure": "a measured one from the Crystallography Open Database"}, "values": {"host_band_gap_eV": 3.8, "stable_charges": [-1], "further_charges_may_be_stable": true, "transition_levels": [], "formation_energy_with_fermi_level_at_valence_band_top_eV": {"-1": 3.06}, "formation_energy_with_fermi_level_in_mid_gap_eV": 1.16, "growth_for_these_energies": {"favours_the_defect": "most", "chemical_potentials_from_elements_at_0_K_eV": {"Li": -3.54, "Zn": -2.18}, "in_equilibrium_with": ["O₂ gas at 1000 K and 1 bar", "solid Zn₇O₂(AsO₆)(AsO₄) (structure by analogy)", "solid Zn₃(AsO₄)₂ from the Materials Project", "solid LiZnAsO₄ from the Materials Project"]}}, "ground_state": {"method": "r²SCAN", "program": "our DFT code", "energy_above_hull_meV_per_atom": 0, "magnetic_order": "none"}, "notes_on_the_results": {"notes": ["Charges from +1 to −1 were calculated, in a supercell of 120 atoms whose images lie 10.4 Å apart. There, at one mean-value k-point, away from Γ, VASP relaxed twelve defect structures with PBEsol, and then, with r²SCAN, the best at each charge that the defect held. A relaxation stops, often at its first step in the second functional, once it is predicted to gain under 4 meV more in the first or 8 meV in the second, and that gain is counted. One that runs out of steps may have up to 50 meV left. The size correction (after Kumagai and Oba) uses a static permittivity of 8.8 to 14.5 by axis. Of three sites it is on the one that is lowest at a charge of −1, by 0.06 and 0.09 eV in PBEsol. Its other charges were started only there, and on another site its levels may differ. Of the four sites that Zn has, only three were calculated.", "Aligned by the mean electrostatic potential, HSE06's valence-band top lies 0.90 eV below r²SCAN's, and its conduction-band bottom 0.44 eV above r²SCAN's, whose gap is 2.46 eV with the supercell's settings. Unless it is said below, a deep level stays put while those edges move, so its depth changes by that edge's shift.", "It isn't known whether the defect can turn positive.", "At a charge of −1, it has 5 O at 1.99 to 2.34 Å, where Zn had 6 O at 2.01 to 2.34 Å (of which 1 O is now 2.50 Å away). At a charge of 0 the defect has the localised hole. It is shared by two O, which close from 2.86 to 2.70 Å and hold 33% and 30% of its orbital.", "At a charge of +1 it or the atoms near it can rearrange, but the best such structure that was found misses being stable by 0.60 eV where it comes nearest: it has 5 O at 1.91 to 2.17 Å, where Zn had 6 O at 2.01 to 2.34 Å (of which 1 O is now 3.04 Å away), and lies 0.5 Å off the site, and one O atom has moved 1.4 Å off its site, and two O have formed a bond of 1.49 Å.", "The following capture's numbers are only for information, and aren't settled, since the energy of one of its two charges isn't. At a charge of 0 the defect can capture an electron from the conduction-band bottom, which frees 3.00 eV. The atoms then move, by 2.9 amu^½ Å in mass-weighted distance, and give 0.73 eV to phonons, so the emission peaks at 2.27 eV. Of that relaxation, 0.29 eV is the correction for the cell's size, mostly for the ions' polarisation beyond it. The motion and its forces are only those within the cell. By the forces that set off that motion, the phonons' mean energy is 54 meV, and so the Huang–Rhys factor is 14. That makes the band 0.46 eV wide at half its height in the cold, and 0.53 eV at 300 K. The two states' parabolas cross 1.8 eV up, which is the classical barrier to capture without light. Any error in HSE06's gap passes into these energies.", "A hole traps itself beside it by 0.80 eV, and in the perfect crystal by 0.85 eV, so the defect hardly binds it, and the energy and levels at a charge of 0 aren't counted.", "These numbers aren't settled, and are only for information. With the Fermi level at the valence-band top, the formation energy came out at 2.85 eV at a charge of +1 and 2.25 eV at 0. A localised carrier's energy is from an orbital of the distorted cell without it, and moves with its band edge from r²SCAN to HSE06. Counted from the valence-band top, the runs put the level (0/−1) at 0.80 eV.", "O₂ is taken as no richer than at 1000 K and 1 bar, and all else is at 0 K. With the Fermi level less than 0.74 eV below the conduction-band bottom its energy is below zero, so it would form until it had pushed the Fermi level back.", "Only the nearest neighbours are listed, so longer bonds may be left out. HSE06 often makes so wide a gap too narrow, by a few tenths of an eV or, in the widest, by over 2 eV, so levels may lie further from one edge or both than is given, and one just inside the true gap may be missed. The edges' error also passes into the formation energies of charged states, and of those with a shallow or localised carrier.", "Another form of this crystal is 1 meV per atom lower, so this one may be unstable to a distortion that this supercell can't hold."]}, "run_times": {"this_property": ["Our DFT code, r²SCAN single point (60 atoms, 16 k-points): 12 s on 16 vCPUs (AMD EPYC).", "Our DFT code, HSE06 single point with band energies (60 atoms, 20 k-points, bands at 1 k-point): 49 min on 32 vCPUs (AMD EPYC).", "Our DFT code, r²SCAN single point with band energies (60 atoms, 36 k-points, bands at 4 k-points): 19 s on 16 vCPUs (AMD EPYC).", "Our DFT code, r²SCAN DFPT Γ-point phonons, permittivity and Born charges with their ground state (60 atoms, 24 k-points, further k-points of its own for the field's response): 12 min on 16 vCPUs (AMD EPYC).", "pydefect, finite-size charge corrections, 20 runs: 2 to 4 s each on 4 vCPUs (AMD EPYC), summing to 54 s.", "Its runs, timed or not, include those on the perfect crystal, and any on an element, but not those behind its hull of competing phases."]}}